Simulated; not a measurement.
{"formula": "AgGaO2", "space_group": "R-3m", "property": "point defect", "of": {"defect": "F on O's site"}, "method": {"name": "r²SCAN supercell at one k-point, searched from several starting structures in PBEsol, corrected for its size, and set against HSE06's band edges, with the energies of the states that are stable or nearly so from a larger supercell of 140 atoms", "program": "VASP 6.6.1, with our DFT code for the band edges and the permittivity, and pydefect 0.10.1 for the correction", "known_error": "Twenty donors' levels were 0.15 eV from measured ones on average, but the seven deeper than 0.1 eV were 0.4 off and the worst 1.4; formation energies were 0.5 eV off for Schottky and Frenkel pairs, nearly all in halides, and a like calculation of neutral oxygen vacancies was 0.8 eV off; those tests had no larger supercell."}, "notes": ["Charges from +1 to −1 were calculated, in a supercell of 72 atoms whose images lie 9.7 Å apart. There, at one mean-value k-point, away from Γ, VASP relaxed ten defect structures with PBEsol, and then, with r²SCAN, the best at each charge that the defect held. A relaxation stops, often at its first step in the second functional, once it is predicted to gain under 4 meV more in the first or 8 meV in the second, and that gain is counted. One that runs out of steps may have up to 50 meV left. The size correction (after Kumagai and Oba) uses a static permittivity of 8.3 to 11.8 by axis.", "Only the nearest neighbours are listed, so longer bonds may be left out.", "The remaining notes are on the crystal's structure and ground state.", "r²SCAN puts Cu's and Ag's filled d levels too high, so such a compound's gap is typically 0.8 to 1.5 eV too narrow, and can close."], "caution": "Some of these results are doubtful; see the notes after them.", "values": {"host_band_gap_eV": 2.02, "stable_charges": [1, 0], "further_charges_may_be_stable": true, "transition_levels": [{"charges": "+1/0", "above_valence_band_eV": 1.98, "below_conduction_band_eV": 0.04, "kind": "shallow donor"}], "formation_energy_with_fermi_level_at_valence_band_top_eV": {"+1": -0.38, "0": 1.6}, "formation_energy_with_fermi_level_in_mid_gap_eV": 0.63, "growth_for_these_energies": {"chemical_potentials_from_elements_at_0_K_eV": {"F": -2.6, "O": -0.95}, "in_equilibrium_with": ["elemental Ag", "solid Ga₂O₃ from the Materials Project", "solid GaF₃ from the Materials Project"]}}, "structure": {"cell": {"a": 2.984, "c": 18.626}, "sites": [["Ag", "3a", 0, 0, 0], ["Ga", "3b", 0, 0, 0.5], ["O", "6c", 0, 0, 0.1128]], "relaxed_in": "r²SCAN", "starting_structure": "a calculated one from the Open Quantum Materials Database"}, "ground_state": {"method": "r²SCAN", "program": "our DFT code", "energy_above_hull_meV_per_atom": 0, "magnetic_order": "none"}, "notes_on_the_results": {"notes": ["Aligned by the mean electrostatic potential, HSE06's valence-band top lies 0.67 eV below r²SCAN's, and its conduction-band bottom 0.26 eV above r²SCAN's, whose gap is 1.09 eV with the supercell's settings. Unless it is said below, a deep level stays put while those edges move, so its depth changes by that edge's shift.", "With r²SCAN, VASP also relaxed the states that are stable or nearly so in a larger supercell, of 140 atoms whose images lie 12.9 Å apart, and corrected them likewise. That changed their energies by 0.00 eV at +1. The results include those changes, while the structures and any other state's energy are the first cell's. Counting from the valence-band top, the first cell alone gave (+1/0) shallow, about 0.044 eV from the conduction-band bottom by a hydrogen-like model.", "The level (+1/0) is shallow: no deeper state of its electron was found by a search that began in PBEsol, and a hydrogen-like model with a calculated band mass of 0.36 free-electron masses binds it by roughly 0.044 eV.", "At a charge of +1, it has 3 Ga at 2.15 Å and 1 Ag at 2.16 Å, where O had 3 Ga at 1.99 Å and 1 Ag at 2.10 Å.", "By these energies the crystal can't form from O₂ at 1000 K and 1 bar (−1.10 eV for O), so the growth that needs the least of that gas is taken, whether or not it is the best.", "At a charge of −1 the extra electrons spread widely from each of the search's usual starting structures that settled in PBEsol, whose conduction band lies too low. So four distorted starting structures were relaxed again at a k-point where that band lies 0.61 eV higher. None gave a settled structure with those electrons localised in the gap. A DX centre isn't ruled out.", "With the Fermi level less than 0.38 eV above the valence-band top its energy is below zero, so it would form until it had pushed the Fermi level back."]}, "run_times": {"this_property": ["Our DFT code, r²SCAN single point (4 atoms, 256 k-points): 5 s on 4 vCPUs (AMD EPYC).", "Our DFT code, HSE06 single point with band energies (4 atoms, 432 k-points, bands at 1 k-point): 19 s on 16 vCPUs (AMD EPYC).", "Our DFT code, r²SCAN single point with band energies (4 atoms, 400 k-points, bands at 4 k-points): 6 s on 4 vCPUs (AMD EPYC).", "Our DFT code, r²SCAN DFPT Γ-point phonons, permittivity and Born charges with their ground state (4 atoms, 432 k-points, further k-points of its own for the field's response): 28 s on 4 vCPUs (AMD EPYC).", "pydefect, finite-size charge corrections, 10 runs: 2 s each on 4 vCPUs (Intel Xeon), summing to 20 s.", "Its runs, timed or not, include those on the perfect crystal, and any on an element, but not those behind its hull of competing phases."]}}